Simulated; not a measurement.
{"formula": "LaNi3CuAl", "space_group": "P-6m2", "property": "Bader charges", "method": {"name": "r²SCAN, with Bader's analysis of the density", "program": "our DFT code", "known_error": "In our tests on over 100 crystals, our DFT code's and VASP's mean charges of an element differed by 0.01 e in the median, and by about 0.3 e at most, in perchlorates, where our DFT code's match a calculation with all the electrons."}, "notes": ["A Bader charge is not an oxidation state: in a salt it's usually smaller, and in an alloy it also counts how the atoms share the space.", "Our own script averages the atoms' charges, and gives any maximum of the density on a bond between two like atoms of a non-metal or metalloid to those atoms.", "Electrons between the atoms, as in an electride, count as an atom's unless the density has a maximum there."], "caution": "The crystal's structure or ground state is in some doubt; see the notes after the results.", "structure": {"cell": {"a": 5.225, "c": 3.817}, "sites": [["La", "1a", 0, 0, 0], ["Ni", "3k", 0.499, 0.501, 0.5], ["Cu", "1c", "1/3", "2/3", 0], ["Al", "1e", "2/3", "1/3", 0]], "relaxed_in": "r²SCAN", "starting_structure": "a calculated one from the Materials Project"}, "values": {"mean_charges_e": {"La": 1.42, "Ni": -0.85, "Cu": -0.29, "Al": 1.44}, "mean_basin_volumes_Å3": {"La": 20.5, "Ni": 16.2, "Cu": 13.1, "Al": 8.1}}, "ground_state": {"method": "r²SCAN", "program": "our DFT code", "energy_above_hull_meV_per_atom": 42, "magnetic_order": "none"}, "notes_on_the_results": {"notes": ["The remaining notes are on the crystal's structure and ground state.", "Another structure of this formula, one from the Materials Project in space group P2/m, lies 21 meV per atom below the crystal."]}, "run_times": {"this_property": ["Our DFT code, r²SCAN single point with Bader charges (6 atoms, 1,300 k-points): 39 s on 4 vCPUs (AMD EPYC)."]}}